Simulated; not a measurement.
{"material": "amorphous Si₄₃H₃₈C₁₉ at 2.251 g/cm³", "family": "covalent amorphous films", "design": {"base": "Si", "second": "H", "second_percent": 38, "third": "C", "third_percent": 19, "fourth": null, "fourth_percent": 0, "packing": 103}, "nominal_atomic_percent": {"C": 19.0, "H": 38.0, "Si": 43.0}, "method": "One cell of this glass, which learned potentials quenched from the melt and DFT then relaxed. One cell's values scatter about the glass's. Springs hindered gas molecules from forming while it was hot, and where there is Si they also hinder any O from bonding to C or H. The density is an input. So fast a quench leaves far more dangling bonds than a real film has, and the composition may really crystallise or unmix. VASP then calculated the cells in r²SCAN+rVV10 at one k-point, without spin. A learned potential proposes how the ions follow a strain or a field, and directions in which it slides are pinned. That can leave one cell's modulus a fifth too high. The moduli are Voigt's averages, an upper bound. Neighbours are counted within 0.4 Å of the sum of their covalent radii but not across four-membered rings, and their means are over the atoms other than hydrogen. The mean bond length averages each kind of bond's median, and leaves out bonds to hydrogen. The formation energy is from the elements' crystals and molecules, with no correction. The electrons' responses are plain r²SCAN's. The spectrum is of independent electrons on a finer mesh, with the empty bands raised by HSE06's shift. The index is at 633 nm, from ε∞ in a finite field, with that spectrum's dispersion.", "check_against_measurements": {"summary": "Against measurements on deposited films, at their measured densities, this method's mean error, and its root-mean-square error in a change, were: Young's modulus 15% high and 31% (9 cases, and 4 with no value); index 31% high and 76% (10 cases, and 7 with no value); dielectric constant κ 4% low and 23% (13 cases, and 1 with no value). Over amorphous materials of all sorts, they were 1% high and 2% for 50 bond lengths, and 1% high and 13% for 53 coordination numbers. The index did no better than predicting no change. No formation energy or thermal conductivity was compared.", "properties": {"Young's modulus": {"bar": "missed, with an error in a change of 31%, against a bar of 22% and 143% for predicting no change", "least_change_taken_as_resolved": "37%"}, "dielectric constant κ": {"bar": "missed, with an error in a change of 23%, against a bar of 15% and 40% for predicting no change", "least_change_taken_as_resolved": "27%"}, "mean bond length": {"bar": "missed, with an error in a change of 2.7% among films, against a bar of 2% and 22% for predicting no change", "least_change_taken_as_resolved": "4%"}, "mean coordination number": {"bar": "missed, with an error in a change of 13% (15% among films), against a bar of 10% and 69% for predicting no change", "least_change_taken_as_resolved": "17%"}}, "failed": {"refractive index": "an error in a change of 76%, against a bar of 3.5% and 18% for predicting no change"}}, "caution": "Some of these results are doubtful; see the notes after them.", "atoms_in_the_cell": {"C": 26, "H": 52, "Si": 59}, "density_g_per_cm3": 2.251, "youngs_modulus_gpa": 96.651, "mean_coordination": 4.024, "mean_bond_length_angstrom": 2.14, "formation_energy_ev_per_atom": 0.123, "pressure_gpa": 6.81, "bulk_modulus_gpa": 83.215, "shear_modulus_gpa": 36.991, "hse06_gap_between_levels_at_gamma_ev": 0.508, "failures": ["It gave no response to a field. Its gap in r²SCAN is under 0.25 eV, which is too narrow for a finite field."], "structure_from_the_learned_potential": {"cubic_cell_side_angstrom": 11.425, "positions_angstrom": {"C": [[11.355, 1.514, 2.521], [1.446, 3.195, 5.081], [4.919, 2.856, 4.955], [0.879, 6.967, 4.581], [5.792, 0.137, 4.104], [3.908, 6.338, 3.681], [4.708, 5.435, 6.763], [4.307, 3.123, 3.575], [6.296, 3.132, 5.146], [4.818, 8.291, 5.97], [7.608, 5.264, 4.832], [10.282, 5.064, 6.362], [2.286, 7.088, 7.197], [7.047, 2.464, 6.21], [0.431, 10.027, 4.939], [2.892, 0.238, 5.159], [10.998, 8.161, 7.1], [0.183, 5.261, 7.077], [11.306, 9.419, 7.861], [2.396, 4.373, 5.243], [6.746, 6.503, 4.874], [7.014, 4.013, 4.208], [2.811, 9.142, 3.317], [9.039, 0.607, 4.207], [9.407, 8.315, 4.668], [0.48, 7.262, 9.772]], "H": [[7.185, 7.192, 5.592], [4.669, 1.871, 5.346], [7.51, 10.724, 6.366], [5.556, 11.215, 5.108], [9.946, 7.95, 7.271], [3.629, 2.3, 3.334], [0.885, 9.798, 7.65], [6.732, 1.422, 6.295], [8.527, 5.492, 4.292], [0.129, 10.698, 5.739], [9.451, 4.973, 7.061], [9.055, 7.337, 4.366], [6.538, 0.919, 4.165], [9.235, 8.981, 3.833], [9.495, 11.223, 3.644], [2.088, 0.791, 5.632], [1.797, 0.077, 2.674], [0.45, 3.482, 4.755], [10.161, 6.184, 2.703], [10.278, 4.135, 5.79], [8.771, 8.66, 5.485], [11.062, 1.329, 6.018], [7.846, 3.42, 3.801], [0.031, 10.458, 4.026], [7.924, 5.006, 5.839], [0.368, 1.335, 3.498], [8.381, 0.192, 4.959], [5.567, 8.351, 6.768], [6.838, 7.07, 3.954], [11.033, 0.556, 2.119], [4.907, 0.571, 3.654], [10.858, 8.672, 2.956], [10.624, 10.231, 7.602], [5.102, 9.049, 5.238], [10.458, 2.118, 2.652], [8.119, 2.491, 6.009], [7.234, 8.509, 1.444], [8.099, 6.71, 2.709], [2.768, 4.935, 8.607], [9.817, 1.187, 4.689], [3.111, 0.716, 4.21], [1.334, 2.638, 6.006], [10.033, 5.862, 5.667], [1.815, 2.483, 4.347], [0.211, 6.341, 3.979], [3.764, 0.305, 5.801], [8.684, 6.882, 6.721], [10.362, 4.124, 3.923], [5.054, 3.09, 2.783], [6.395, 4.29, 3.355], [8.483, 1.25, 3.527], [7.277, 9.326, 3.758]], "Si": [[7.853, 6.796, 7.907], [1.451, 4.579, 2.019], [4.959, 6.578, 5.278], [11.187, 6.096, 11.109], [3.46, 10.321, 8.234], [7.323, 8.793, 8.817], [1.933, 0.649, 8.197], [9.847, 3.812, 9.532], [7.45, 11.304, 1.208], [4.4, 9.103, 2.289], [3.846, 3.887, 6.282], [1.84, 3.451, 9.666], [4.826, 6.761, 2.06], [9.501, 0.532, 8.756], [3.559, 6.112, 8.094], [11.242, 9.107, 1.61], [11.152, 9.03, 9.674], [4.613, 5.027, 0.375], [5.563, 8.377, 10.229], [2.102, 7.278, 10.678], [7.597, 10.822, 7.845], [8.971, 8.896, 10.422], [9.198, 7.027, 0.25], [6.371, 10.208, 3.002], [2.297, 7.372, 3.392], [9.523, 10.406, 0.663], [1.439, 1.266, 10.402], [8.841, 5.824, 9.714], [5.915, 10.511, 11.092], [5.101, 2.735, 0.034], [10.833, 3.734, 0.149], [0.569, 6.886, 7.957], [5.127, 2.172, 9.192], [5.158, 6.138, 9.862], [7.375, 2.111, 0.495], [3.223, 2.544, 8.066], [3.181, 4.641, 3.588], [10.477, 4.744, 2.587], [11.253, 1.483, 7.477], [1.067, 2.399, 1.333], [1.541, 5.864, 5.922], [2.37, 5.026, 11.304], [3.143, 1.433, 0.58], [0.197, 3.737, 8.129], [7.397, 5.354, 0.042], [5.548, 11.358, 8.902], [7.136, 7.033, 1.656], [11.166, 8.342, 5.249], [1.859, 10.158, 2.066], [3.661, 10.56, 0.558], [3.115, 8.674, 6.629], [3.371, 9.129, 10.175], [10.963, 11.254, 10.514], [8.75, 3.87, 1.272], [2.275, 9.933, 4.912], [6.172, 5.278, 7.942], [6.85, 3.105, 8.039], [8.251, 2.229, 9.663], [1.126, 7.163, 1.326]]}}, "structure_relaxed_by_dft": {"cubic_cell_side_angstrom": 11.425, "positions_angstrom": {"C": [[11.294, 1.523, 2.605], [1.463, 3.175, 5.093], [4.906, 2.831, 4.969], [0.852, 6.947, 4.594], [5.78, 0.237, 3.946], [3.904, 6.34, 3.703], [4.733, 5.439, 6.778], [4.298, 3.109, 3.583], [6.287, 3.131, 5.14], [4.817, 8.302, 5.958], [7.611, 5.263, 4.827], [10.282, 5.024, 6.345], [2.282, 7.07, 7.201], [7.097, 2.49, 6.178], [0.42, 10.025, 4.95], [2.945, 0.204, 5.146], [10.997, 8.168, 7.111], [0.173, 5.231, 7.085], [11.409, 9.41, 7.855], [2.411, 4.361, 5.259], [6.764, 6.514, 4.895], [6.943, 4.05, 4.194], [2.763, 9.142, 3.287], [8.996, 0.512, 4.179], [9.353, 8.349, 4.731], [0.453, 7.253, 9.783]], "H": [[7.171, 7.169, 5.667], [4.656, 1.844, 5.352], [7.531, 10.809, 6.295], [5.547, 11.404, 4.981], [9.939, 8.004, 7.322], [3.602, 2.297, 3.341], [1.027, 9.683, 7.656], [6.861, 1.422, 6.232], [8.527, 5.464, 4.263], [0.143, 10.688, 5.772], [9.447, 4.899, 7.041], [8.989, 7.398, 4.351], [6.552, 1.002, 3.945], [9.164, 9.087, 3.958], [9.471, 11.195, 3.541], [2.16, 0.797, 5.609], [1.713, 0.077, 2.797], [0.466, 3.467, 4.766], [10.145, 6.199, 2.694], [10.305, 4.105, 5.749], [8.745, 8.63, 5.598], [11.035, 1.401, 5.975], [7.735, 3.462, 3.68], [0.014, 10.471, 4.042], [7.932, 4.992, 5.833], [0.265, 1.324, 3.6], [8.25, 0.026, 4.797], [5.57, 8.375, 6.756], [6.883, 7.126, 4.003], [10.964, 0.575, 2.173], [4.903, 0.659, 3.462], [10.649, 8.604, 2.978], [10.818, 10.284, 7.561], [5.082, 9.05, 5.201], [10.404, 2.148, 2.707], [8.167, 2.607, 5.975], [7.254, 8.513, 1.48], [8.133, 6.683, 2.767], [2.851, 4.998, 8.696], [9.748, 0.973, 4.814], [3.191, 0.658, 4.191], [1.362, 2.623, 6.026], [10.035, 5.838, 5.664], [1.831, 2.462, 4.354], [0.197, 6.311, 3.981], [3.809, 0.224, 5.81], [8.747, 6.819, 6.732], [10.424, 4.143, 3.901], [5.05, 3.064, 2.792], [6.27, 4.379, 3.402], [8.534, 1.276, 3.549], [7.259, 9.395, 3.785]], "Si": [[7.884, 6.78, 7.898], [1.477, 4.558, 2.025], [4.969, 6.586, 5.289], [11.155, 6.137, 11.176], [3.488, 10.293, 8.238], [7.289, 8.795, 8.716], [1.973, 0.635, 8.138], [9.837, 3.806, 9.575], [7.448, 11.242, 1.142], [4.361, 9.099, 2.253], [3.858, 3.896, 6.311], [1.824, 3.446, 9.706], [4.847, 6.766, 2.096], [9.555, 0.507, 8.723], [3.601, 6.172, 8.138], [11.155, 9.129, 1.702], [11.164, 9.036, 9.66], [4.662, 5.023, 0.362], [5.6, 8.412, 10.241], [2.083, 7.26, 10.699], [7.632, 10.833, 7.779], [8.953, 8.93, 10.314], [9.158, 7.121, 0.244], [6.338, 10.202, 2.958], [2.264, 7.362, 3.4], [9.528, 10.393, 0.603], [1.509, 1.232, 10.339], [8.866, 5.852, 9.744], [5.825, 10.59, 11.059], [5.091, 2.704, 0.057], [10.866, 3.727, 0.173], [0.551, 6.867, 7.969], [5.121, 2.172, 9.199], [5.271, 6.142, 9.884], [7.385, 2.064, 0.489], [3.211, 2.564, 8.09], [3.186, 4.638, 3.603], [10.505, 4.765, 2.558], [11.292, 1.473, 7.436], [1.064, 2.372, 1.437], [1.538, 5.847, 5.933], [2.389, 5.014, 11.336], [3.114, 1.384, 0.638], [0.192, 3.716, 8.16], [7.426, 5.376, 0.061], [5.599, 11.368, 8.852], [7.176, 7.03, 1.706], [11.144, 8.34, 5.259], [1.752, 10.211, 2.071], [3.561, 10.505, 0.566], [3.11, 8.662, 6.626], [3.39, 9.079, 10.181], [11.023, 11.262, 10.512], [8.715, 3.851, 1.298], [2.265, 9.922, 4.897], [6.206, 5.259, 7.942], [6.871, 3.074, 8.044], [8.285, 2.179, 9.666], [1.103, 7.23, 1.335]]}}, "notes_on_the_results": {"known_limit": "A later test found that the cells of amorphous Si₄₃H₃₈C₁₉ at 2.251 g/cm³ (a packing of 103) have partly unmixed. On average, Si is 79% of the atoms in a cell's richer half and 23% in the other, where a random mix would give about 50% and 36%. The means over the cells may therefore depend on their size, and needn't be a uniform film's. "}, "run_times": ["melt and quenches on learned NEPs in LAMMPS, and an anneal on PET-MAD-S 1.6, 6 runs (136 to 137 atoms): 7,940 to 8,372 s each on 4 vCPUs (AMD EPYC).", "r²SCAN+rVV10 relaxation in VASP, 6 runs (136 to 137 atoms): 501 to 1,112 s each on 16 vCPUs (AMD EPYC, Intel Xeon).", "r²SCAN response to a field in VASP, with no result, 2 runs: 76 to 100 s each on 16 vCPUs (AMD EPYC).", "r²SCAN+rVV10 elastic constants in VASP, 6 runs (136 to 137 atoms): 706 to 1,457 s each on 16 vCPUs (AMD EPYC, Intel Xeon).", "HSE06 levels in VASP, 4 runs (136 to 137 atoms): 95 to 147 s each on 16 vCPUs (AMD EPYC, Intel Xeon).", "r²SCAN optical spectrum in VASP, 4 runs (136 to 137 atoms): 306 to 716 s each on 16 vCPUs (AMD EPYC).", "r²SCAN response to a field in VASP, 2 runs (136 to 137 atoms): 1,714 to 1,760 s each on 16 vCPUs (AMD EPYC).", "r²SCAN+rVV10 force constants in VASP, 2 runs (136 to 137 atoms): 801 to 930 s each on 16 vCPUs (AMD EPYC)."]}